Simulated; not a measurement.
{"property": "migration barrier of a dopant or an impurity", "host": "ZnSe", "host_structure": "zinc-blende", "guest": "Br", "defect": "interstitial Br", "charge": -1, "unpaired_electrons": 0, "choice_of_charge": "A rough first look in r²SCAN tried the charges +1 and −1. This one was taken as the lowest of those over part of the gap. It needn't be the stable one at a given Fermi level.", "definition": "The highest point of the lowest path that was found on which the guest can travel without end in at least one direction, counted from the defect's lowest form (a form is a relaxed local minimum), at a fixed charge and spin. As for diffusion in equilibrium, the path needn't pass through that form, though a guest that starts there has to get out of it first. The guest may take a host atom's site while that atom stays beside it (within 3.3 Å for the lowest form, unless the path has a lower one, and about 4.7 Å on the way, or 0.3 Å more in the larger cell). It leaves out the energy to form the defect, and any trapping at others.", "method": "Plane-wave PAW DFT in our DFT code, on the host's r²SCAN lattice, with the supercell fixed and all atoms free. Forms were relaxed from many starts and joined by climbing-image elastic bands, in r²SCAN at 420 eV, in 64 sites with 2×2×2 k-points. The search then went on from its low forms and hops in 128 sites with one mean-value k-point. In all it took 92 relaxations and 60 bands in r²SCAN. r²SCAN's barrier is from single points on the deciding structures, at 520 eV with 2×2×2 k-points. HSE06's adds to each of those the change from r²SCAN to HSE06 in the 64-site cell, where both relaxed the forms and the bands. HSE06 had no search of its own. The barrier has no spin polarisation. Single points at 420 eV, with the searches' k-points, then tested the lowest form and the highest saddle against r²SCAN's triplet and, if that lay under 2.5 eV above, against a start with opposite spins. Warnings about magnetism can come from those. A charged cell has a uniform background, and no correction, which would nearly cancel in a barrier. There is no zero-point, thermal, spin–orbit or added dispersion term.", "known_errors": "Against measured barriers of interstitials, r²SCAN missed 13 in covalent semiconductors, mostly silicon, by 0.11 eV on average (at worst 0.75 too low); 5 of H, Li and He in TiO₂, SnO₂ and In₂O₃ by 0.42 eV on average (at worst 1.15 too low); and 10 loosely measured ones, most in nitrides, by 0.43 eV on average (at worst 1.15 too low). HSE06 did about as well. None was of a halogen or in HfO₂, ZrO₂ or Al₂O₃, and a measured barrier can include trapping or be along a harder direction. The search can miss a lower form or path. A second one, with other random starts and twice the effort, moved 3 of 97 barriers by over 0.1 eV. VASP, on the same structures, came within 0.02 eV of 18 r²SCAN barriers of closed-shell defects in hosts with a gap, on average, and 0.11 at worst.", "migration_barrier_eV": {"r2SCAN": 0.32, "HSE06": 0.3}, "r2SCAN_barrier_is_for_travel": "in all three dimensions", "directions": {"about": "These are r²SCAN's as relaxed, and those by extent count from form A. Directions and planes are in the conventional cell, and stand for their equivalents, which together may span more dimensions than one path does. All but the lowest had a lighter search, and so are upper bounds.", "r2SCAN_barriers_by_extent_of_travel_eV": {"in all three dimensions": 0.3}}, "path": {"about": "Structures and energies here are r²SCAN's as relaxed, before the final single points, and energies count from form A. A letter stands for all of a form's copies by symmetry, and a hop may be taken either way. Up to five of the lowest forms are listed, with those on the path. Other atoms than those named may lie well off their sites.", "forms": {"A": {"r2SCAN_energy_eV": 0.0, "is": "Br between the sites. Nearest to the guest are 4 Zn at 2.49 Å and 6 Se at 3.09 to 3.10 Å."}, "B": {"r2SCAN_energy_eV": 0.11, "is": "Br between the sites. Nearest to the guest are 4 Zn at 2.37 to 2.75 Å."}, "C": {"r2SCAN_energy_eV": 0.14, "is": "Br between the sites, with a displaced Se atom 3.0 Å from it. Nearest to the guest are 2 Zn at 2.39 to 2.43 Å."}, "D": {"r2SCAN_energy_eV": 0.14, "is": "Br between the sites, with a displaced Se atom 3.0 Å from it. Nearest to the guest are 2 Zn at 2.41 Å."}}, "hops": [{"hop": 1, "between": ["A", "B"], "largest_moves": "Se by 1.0 Å and Br by 0.7 Å", "r2SCAN_energies_along_it_eV": [0.0, 0.06, 0.12, 0.15, 0.14]}, {"hop": 2, "between": ["B", "B"], "largest_moves": "Br by 2.8 Å", "r2SCAN_energies_along_it_eV": [0.11, 0.18, 0.29, 0.3, 0.29, 0.25, 0.16, 0.13], "is_the_highest": true}], "a_sequence_of_hops_that_repeats": [1, 2, 1], "at_the_highest_saddle": "Nearest to the guest are 1 Zn at 2.28 Å."}, "r2SCAN_as_relaxed_by_sites_in_the_supercell_eV": {"64": 0.33, "128": 0.29, "64, for the larger cell's form and saddle": 0.33}, "structures": {"about": "The cells are the host's r²SCAN ones. The atoms are those within 4.5 Å of the guest, in Å from it, as r²SCAN relaxed them. The saddle needn't lie beside the lowest form.", "space_group": "F-43m (216)", "conventional_cell_ang": [[5.666, 0.0, 0.0], [0.0, 5.666, 0.0], [0.0, 0.0, 5.666]], "supercell_ang": [[0.0, 11.332, 11.332], [11.332, 0.0, 11.332], [11.332, 11.332, 0.0]], "lowest_form": ["Br 0.00 0.00 0.00", "Zn 1.43 1.44 1.44", "Zn -1.45 -1.43 1.43", "Zn -1.45 1.43 -1.44", "Zn 1.42 -1.44 -1.45", "Se 3.09 0.00 -0.01", "Se -0.01 0.01 3.09", "Se -0.01 -3.09 -0.01", "Se -0.01 3.09 0.00", "Se -0.01 -0.01 -3.09", "Se -3.10 0.00 -0.01"], "highest_saddle": ["Br 0.00 0.00 0.00", "Zn -1.22 -1.48 -1.24", "Se 1.80 1.39 1.77", "Zn -0.50 1.90 2.20", "Zn 2.23 1.91 -0.53", "Se -2.32 0.39 -2.35", "Zn 2.29 -0.88 2.26", "Se -2.23 -2.57 0.69", "Se 0.71 -2.56 -2.25", "Se -2.04 3.20 0.73", "Se 0.76 3.20 -2.06", "Zn -3.47 1.80 -0.70", "Zn -0.67 1.80 -3.49", "Se -2.03 0.44 3.50", "Se 3.53 0.43 -2.06", "Zn -3.46 -0.99 2.10", "Zn 2.12 -0.99 -3.49", "Se 0.76 -2.37 3.50", "Se 3.53 -2.38 0.73", "Zn -0.66 -3.81 2.10", "Zn 2.12 -3.81 -0.68"]}, "warnings_in_any_run_including_those_set_aside": {"cutoff_below_recommended": "The cutoff of 420 eV is below the recommended 500 eV.", "neb_end_point": "The last end point is roughly 0.006 eV above its minimum, with a residual force of 0.0468 eV/Å, so the barrier from this end point is underestimated.", "lost_moment": "An atom or the cell lost its initial magnetic moment."}, "run_times": ["a first look at one charge, with several r²SCAN relaxations side by side, in our DFT code (65 atoms): 964 s on 16 vCPUs (AMD EPYC).", "a stretch of the search, which is many r²SCAN relaxations and elastic bands, in our DFT code, 7 runs (65 to 129 atoms): 1,788 to 6,983 s each on 16 vCPUs (AMD EPYC).", "r²SCAN single point, in our DFT code, 2 runs (65 atoms): 67 to 84 s each on 16 vCPUs (AMD EPYC).", "r²SCAN single point, at the higher cutoff and on the finer mesh, in our DFT code, 5 runs (129 atoms): 175 to 224 s each on 16 vCPUs (AMD EPYC).", "relaxations in r²SCAN and then in HSE06, in our DFT code, 3 runs (65 atoms): 326 to 520 s each on 16 vCPUs (AMD EPYC).", "elastic bands in r²SCAN and then in HSE06, with their ends' relaxations, in our DFT code, 2 runs (65 atoms): 1,379 to 1,759 s each on 16 vCPUs (AMD EPYC).", "HSE06 single point, in our DFT code (65 atoms): 249 s on 16 vCPUs (AMD EPYC).", "r²SCAN single points that test a closed shell against spin-polarised states, in our DFT code (129 atoms): 340 s on 16 vCPUs (AMD EPYC).", "r²SCAN and HSE06 single points that test a closed shell against spin-polarised states, in our DFT code, 2 runs (65 atoms): 1,011 to 1,102 s each on 16 vCPUs (AMD EPYC)."]}